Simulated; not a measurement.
{"fragment": "SiH2Cl2", "formula": "SiH2Cl2", "face": "Ni(111)", "about": "Part of a network of reactions for the thermal atomic layer deposition of Ni on itself. The slab was cut from the crystal at rev-vdW-DF2's lattice (a = 3.497 Å), and is 6.1 Å thick, with its lowest 50% of atoms held. It's a magnet in rev-vdW-DF2, with up to 0.7 μB on an atom, and the learned potentials that proposed its structures take no spin. In rev-vdW-DF2's tests of this slab with Cl, CO and an adatom, a finer k-mesh than the energies' moved an energy of adsorption by up to 0.01 eV (0.8%), a wider cell (where the site was the same) by 0.007 eV (0.4%), and more held layers by 0.01 eV (0.6%), where the percentages are of those energies' mean size. r²SCAN+rVV10 makes the clean slab a stronger magnet than rev-vdW-DF2 does (0.81 μB an atom against 0.65), and can stand apart on it: counted from CH₄ and H₂, it puts a C atom 0.48 eV higher, against at most 0.13 on the pure metals without spin.", "method": "Plane-wave PAW DFT. rev-vdW-DF2 made the structures and vibrations, from starts that learned potentials proposed, and r²SCAN+rVV10, optB88-vdW and RPBE are single points on those structures. optB88-vdW is close kin to rev-vdW-DF2, so their agreement shows little, and RPBE has no dispersion, so it binds large fragments too weakly. A star marks what is adsorbed. Each fragment is alone in its cell on a clean face, where a film that grows is crowded and rough. Energies are electronic, with no zero-point energy unless they say so. The slab is Ni64, with its lowest 32 atoms held, in a cell of 0.85 nm² by 25 Å, with a dipole correction. Its k-mesh is 2×2 shifted for structures and 3×3 shifted for energies, which are extrapolated from a Gaussian smearing of 0.2 eV. Each energy had a search for lower electronic states. rev-vdW-DF2's also tested for a magnet, and the other methods have spin only where it found one. Free molecules and solids were relaxed in rev-vdW-DF2 too, in cells and meshes of their own, and each method has one cutoff for them and the slab. Atoms count as bonded within 1.22 times the sum of their covalent radii plus 0.1 Å, and hollows of different stacking aren't told apart. Wavenumbers are with the slab held still, so by the reduced mass the stretch of a bond to one of its atoms is too low, by up to about half where that atom is much the lighter.", "search": "The learned potential PET-MAD relaxed 112 starts, which were made by bringing the free molecule down onto the face, so a form that lies behind a barrier isn't among them. It then tried 64 changes to the lowest. Another learned potential relaxed 144 more starts. DFT relaxed 5 of the proposed structures.", "known_errors": ["Against 9 binding energies of H, O and small molecules on Ru, Rh and Ir, derived from measurements, the mean absolute error was 0.33 eV (29% of the mean size) in rev-vdW-DF2, 0.49 (43%) in r²SCAN+rVV10, 0.33 (29%) in optB88-vdW and 0.29 (25%) in RPBE. In rev-vdW-DF2, all of them were too strong. RPBE's error is mostly that of NH₃ and two alkanes, which it binds too weakly or not at all. In rev-vdW-DF2, 7 differences between them of over 0.2 eV (0.61 on average) were 25% off, and 100% had the right sign. So rev-vdW-DF2 missed our pass mark (0.2 eV and 25%, with differences under 50% off and 85% right in sign). Trends between faces are barely tested. No measured case had a halogen, a precursor or a large ligand, or was on Mo or a compound.", "A random 75 early fragments were searched again, about three times as hard and from another seed. In rev-vdW-DF2 that found a state over 0.1 eV lower (3% of a mean formation energy) in 6 of them, by at most 0.8 eV. The larger ones among them had had about 50 to 65 starts on PET-MAD, where later ones have 112."], "first_starts_that_became_something_else_on_PET-MAD": {"SiCl2* + 2 H*": 34, "SiHCl* + Cl* + H*": 28, "SiH* + 2 Cl* + H*": 24, "SiCl* + Cl* + 2 H*": 13}, "outcome": "No minimum was found in which it stays whole. In rev-vdW-DF2 the lowest of its starts relaxed to SiHCl* + Cl* + H*.", "run_times": ["a search for a fragment's poses with the learned potential PET-MAD (69 atoms): 700 s on 16 vCPUs (AMD EPYC).", "relaxations with a learned potential, and not DFT (69 atoms): 27 s on one shared H100.", "rev-vdW-DF2 relaxation of a slab, 6 runs (64 to 69 atoms): 78 to 1,052 s each on 16 vCPUs (AMD EPYC, Intel Xeon).", "rev-vdW-DF2 single point on a slab, with a search for lower electronic states, 2 runs (64 atoms): 123 to 237 s each on 16 vCPUs (AMD EPYC).", "r²SCAN+rVV10 single point on a slab, with a search for lower electronic states (64 atoms): 859 s on 16 vCPUs (AMD EPYC).", "optB88-vdW single point on a slab, with a search for lower electronic states (64 atoms): 463 s on 16 vCPUs (Intel Xeon).", "RPBE single point on a slab, with a search for lower electronic states (64 atoms): 187 s on 16 vCPUs (Intel Xeon)."]}